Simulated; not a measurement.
{"material": "amorphous SiO₂/largely crystalline HfO₂ with an oxide layer of 75% Sm and 25% Ti", "family": "dipole layers between amorphous silica and largely crystalline hafnia", "design": {"dopant": "Ti", "codopant": "Sm", "share": 75}, "added_cations_1e14_per_cm2": {"Sm": 5.44, "Ti": 1.81}, "method": "Learned potentials made this structure. NEP89 quenched the two films, and PET-MAD relaxed them, and then, with every mass set to 25 u, melted the middle of the stack at 5000 K, held it at 3200 K for 4.5 ps, cooled it to 1400 K in 9 ps and then to 100 K, and relaxed it. r²SCAN in our DFT code at 500 eV (PAW, Γ point, dipole correction) then relaxed it for up to 12 steps, towards 0.12 eV/Å. Atoms tagged 0 stayed where the potentials put them, and those tagged 2 moved as one body. The undoped stacks' and crystalline oxides' values were calculated beforehand in our DFT code, with the same PAW files. A threshold shift is the vacuum step of a blank, which is the same stack with a layer of HfO₂, less this stack's. The learned potential is poor for open 4f shells, so it melted Y in place of Sm, and only the DFT relaxation tells the two apart. There Sm is trivalent, with its 4f electrons held in the core, so their levels are left out of the gap.", "check_against_measurements": "This method missed its check: for six elements, differences between mean shifts were 0.32 V off, where 0.25 was allowed and predicting no change gives 0.44. That supports a large change's direction, and not its size. The other quantities are unchecked. No measured shift was compared for Sm. Measured with Ti alone, in other stacks: about +0.25 V for 1 nm of its oxide (Maeng et al., Applied Physics Letters 96, 082905, 2010).", "limits": "There is no silicon channel, gate metal or fixed charge, and the layer was put at the interface by hand. The potentials have no explicit long-range electrostatics. PET-MAD's energies favour large dipoles more than r²SCAN's do, so it probably exaggerates differences between layers. The slab's free faces can set its gap. The melt's height is fixed by an assumed volume for each oxide, which the added thickness mostly repeats.", "note": "This is one small glass. Its step scatters from glass to glass by 0.6 to 1.2 V, depending on the layer, so only the mean of many is a prediction. A state's shares are as our DFT code divides it among the atoms, and another division would give other shares.", "caution": "Some of these results are doubtful; see the notes after them.", "zero_of_the_shifts": "The blank only adds HfO₂ to HfO₂, which should shift nothing, yet its vacuum step lies 0.26 ± 0.05 V from that of the stack with no layer, for an unknown cause. So the zero of these shifts is unsure by about that much, and those from the blank were mostly more negative than the measured ones.", "threshold_shift_of_all_cells_V": {"mean": -0.375, "standard_error": 0.073, "cells": 128, "mean_from_the_stack_with_no_layer": -0.11}, "r2SCAN": {"vacuum_step_hafnia_less_silica_eV": 1.148, "slab_gap_eV": 3.092, "highest_filled_state_shares": {"O": 0.95, "Si": 0.0, "Hf": 0.05, "Sm": 0.0, "Ti": 0.0}, "lowest_empty_state_shares": {"O": 0.67, "Si": 0.31, "Hf": 0.0, "Sm": 0.01, "Ti": 0.0}, "threshold_shift_V": -2.642, "largest_force_left_eV_per_angstrom": 0.195, "dopants": {"Sm": {"effective_coordination_number": 5.02, "oxygen_bond_angstrom": 2.302, "share_of_its_oxygens_on_Si": 0.38, "share_of_its_oxygens_on_Hf": 0.5}, "Ti": {"effective_coordination_number": 4.55, "oxygen_bond_angstrom": 1.914, "share_of_its_oxygens_on_Si": 0.1, "share_of_its_oxygens_on_Hf": 0.7}}, "Si_O_Si_bridges": 44, "oxygens_on_one_Si": 7, "O_O_bonds": 0}, "HSE06_on_that_structure": {"vacuum_step_hafnia_less_silica_eV": 1.096, "slab_gap_eV": 4.076}, "structure_from_the_learned_potentials": {"cell_angstrom": [10.5, 10.5, 29.0], "elements": "O Si Si O O Si Si O O Si O O Si O O O O O Si O O O O O O O O O Si O O Si O O O Si Si O O O Si O O O Si O O Si O O Si Si Si O Si O O O O Si O O Si Si Si O Si Si O O O O Hf Hf O Hf Hf O O O Hf Hf O O O O O O O O O O Hf O O O Hf Hf Hf O O O O O O Hf O Hf O O O O O O O O O Hf Hf Hf O O O Hf O O O Hf O O Hf Hf Hf O O Hf O O Hf O O Hf O Hf O Sm Sm O O Sm O O O O O O Ti O Sm Sm Ti O Sm O O", "tags": "100010111110100100110000101010101110111100001000010111000110101000100110121112112212122212122221121221112221121211222221211111121211212222111122111111111111111111111", "positions_angstrom": [[10.253, 0.179, 9.801], [2.773, 7.508, 6.031], [5.548, 6.995, 6.835], [3.584, 1.217, 7.776], [4.998, 10.035, 9.198], [3.217, 6.475, 8.542], [10.122, 5.295, 10.585], [1.237, 5.099, 11.059], [5.6, 10.084, 11.747], [4.124, 9.626, 12.546], [8.257, 2.498, 9.135], [2.497, 7.604, 7.631], [1.683, 0.767, 13.546], [8.548, 8.969, 5.873], [0.393, 4.509, 6.61], [9.212, 9.845, 12.097], [6.854, 7.806, 7.347], [10.115, 5.268, 8.973], [4.849, 1.073, 8.716], [6.652, 6.472, 12.47], [9.142, 8.653, 8.444], [6.147, 5.694, 6.074], [2.276, 0.732, 5.644], [8.913, 0.657, 7.41], [8.943, 6.449, 11.011], [10.33, 0.14, 5.266], [0.841, 1.022, 12.113], [8.212, 4.478, 7.317], [9.992, 0.538, 11.369], [4.796, 1.503, 5.494], [9.409, 3.95, 11.098], [2.027, 4.667, 6.564], [2.879, 6.747, 10.166], [8.734, 1.631, 11.537], [5.119, 2.254, 9.683], [0.05, 9.358, 8.864], [5.609, 4.011, 9.754], [3.272, 0.379, 13.112], [6.764, 8.089, 10.373], [3.257, 8.978, 11.322], [6.69, 4.342, 6.774], [7.545, 0.778, 5.15], [4.416, 7.71, 5.879], [2.776, 3.269, 6.154], [6.202, 9.58, 10.258], [5.593, 3.934, 7.916], [2.401, 5.958, 5.596], [9.656, 5.201, 7.425], [9.346, 6.672, 6.814], [7.789, 9.868, 18.241], [8.824, 0.057, 5.878], [2.922, 5.291, 11.207], [1.977, 8.048, 10.992], [1.029, 8.448, 9.753], [1.202, 10.078, 5.971], [2.55, 5.073, 8.052], [4.798, 6.534, 8.196], [6.527, 5.505, 9.892], [4.059, 4.489, 10.304], [6.364, 1.635, 5.907], [6.709, 3.39, 10.975], [6.475, 1.238, 7.489], [8.222, 2.952, 10.724], [3.366, 1.736, 6.261], [7.773, 1.135, 8.473], [0.888, 9.844, 7.562], [7.2, 6.548, 10.962], [8.456, 7.984, 7.139], [6.737, 3.186, 5.662], [3.527, 5.682, 12.608], [7.355, 0.091, 9.652], [1.851, 8.677, 5.378], [4.595, 3.758, 19.434], [4.503, 2.144, 23.424], [2.537, 2.765, 17.798], [7.967, 3.5, 19.471], [1.067, 8.47, 19.7], [2.752, 0.995, 23.848], [2.77, 4.379, 20.13], [6.115, 0.65, 16.593], [2.75, 10.061, 22.321], [6.255, 10.06, 22.319], [0.95, 4.999, 18.089], [4.502, 3.397, 21.842], [2.863, 7.339, 19.388], [6.255, 8.687, 23.789], [9.753, 8.686, 23.8], [8.014, 8.649, 21.838], [9.666, 10.464, 16.718], [2.75, 6.248, 23.85], [4.412, 1.705, 19.371], [4.503, 0.672, 22.033], [9.75, 4.806, 22.325], [8.002, 5.925, 22.03], [6.254, 0.995, 23.847], [9.693, 2.795, 18.376], [9.721, 0.746, 18.612], [4.502, 7.394, 23.421], [2.642, 6.177, 17.49], [0.994, 8.648, 21.838], [8.005, 3.399, 21.84], [8.333, 7.453, 17.77], [6.238, 9.814, 20.256], [9.732, 7.33, 19.968], [1.002, 0.676, 22.032], [2.749, 4.808, 22.328], [4.501, 5.922, 22.035], [0.986, 3.504, 19.465], [6.261, 4.48, 20.254], [6.254, 3.436, 23.795], [4.536, 9.792, 18.296], [8.005, 0.675, 22.029], [6.198, 7.884, 16.392], [6.159, 5.34, 15.78], [1.001, 3.397, 21.845], [2.748, 8.688, 23.789], [6.252, 6.247, 23.848], [8.005, 2.142, 23.423], [6.252, 4.808, 22.324], [7.918, 8.48, 19.68], [4.504, 8.647, 21.838], [2.594, 4.863, 15.934], [2.768, 9.812, 20.232], [6.178, 0.783, 18.61], [4.61, 5.447, 18.052], [6.285, 2.915, 18.208], [6.18, 7.378, 19.276], [8.004, 7.394, 23.42], [0.784, 7.415, 17.868], [9.748, 3.434, 23.799], [8.256, 9.005, 16.343], [2.747, 0.747, 18.528], [0.999, 7.395, 23.422], [7.913, 1.493, 19.513], [9.749, 6.243, 23.85], [9.753, 10.056, 22.323], [9.752, 0.991, 23.85], [1.0, 5.923, 22.034], [4.517, 8.453, 19.777], [9.735, 4.629, 20.121], [1.057, 1.526, 19.488], [9.742, 6.063, 18.445], [2.752, 3.437, 23.8], [1.002, 2.141, 23.427], [0.98, 9.916, 14.148], [1.126, 9.146, 16.314], [4.584, 9.528, 16.086], [1.067, 9.92, 18.344], [9.846, 7.977, 15.544], [7.417, 0.497, 13.176], [3.069, 7.769, 16.342], [4.318, 2.782, 15.422], [7.871, 9.336, 14.403], [4.588, 8.674, 13.76], [2.794, 0.244, 16.557], [7.911, 5.068, 18.036], [2.677, 3.039, 15.882], [9.71, 9.856, 20.169], [6.348, 2.937, 15.924], [5.137, 6.427, 14.004], [6.406, 6.265, 17.375], [7.294, 2.196, 14.223], [9.917, 8.363, 13.465], [1.114, 7.628, 12.225], [1.716, 2.07, 14.486]]}, "structure_after_r2SCAN": {"cell_angstrom": [10.5, 10.5, 29.0], "elements": "O Si Si O O Si Si O O Si O O Si O O O O O Si O O O O O O O O O Si O O Si O O O Si Si O O O Si O O O Si O O Si O O Si Si Si O Si O O O O Si O O Si Si Si O Si Si O O O O Hf Hf O Hf Hf O O O Hf Hf O O O O O O O O O O Hf O O O Hf Hf Hf O O O O O O Hf O Hf O O O O O O O O O Hf Hf Hf O O O Hf O O O Hf O O Hf Hf Hf O O Hf O O Hf O O Hf O Hf O Sm Sm O O Sm O O O O O O Ti O Sm Sm Ti O Sm O O", "tags": "100010111110100100110000101010101110111100001000010111000110101000100110121112112212122212122221121221112221121211222221211111121211212222111122111111111111111111111", "positions_angstrom": [[10.287, 0.179, 9.771], [2.773, 7.508, 6.031], [5.548, 6.995, 6.835], [3.584, 1.217, 7.776], [5.046, 9.936, 9.047], [3.217, 6.475, 8.542], [10.129, 5.205, 10.575], [1.232, 4.885, 10.939], [5.574, 9.96, 11.576], [4.115, 9.485, 12.338], [8.217, 2.502, 9.13], [2.497, 7.604, 7.631], [1.778, 0.552, 13.381], [8.548, 8.969, 5.873], [0.393, 4.509, 6.61], [9.273, 9.77, 12.034], [6.854, 7.806, 7.347], [10.115, 5.268, 8.973], [4.86, 1.002, 8.692], [6.66, 6.39, 12.444], [9.142, 8.653, 8.444], [6.147, 5.694, 6.074], [2.276, 0.732, 5.644], [8.913, 0.657, 7.41], [8.968, 6.381, 11.035], [10.33, 0.14, 5.266], [0.869, 1.028, 12.048], [8.212, 4.478, 7.317], [10.022, 0.503, 11.353], [4.796, 1.503, 5.494], [9.371, 3.896, 11.088], [2.027, 4.667, 6.564], [2.858, 6.631, 10.142], [8.729, 1.544, 11.464], [5.175, 2.174, 9.647], [0.05, 9.358, 8.864], [5.612, 3.936, 9.746], [3.352, 0.305, 12.841], [6.809, 7.989, 10.268], [3.189, 8.902, 11.124], [6.69, 4.342, 6.774], [7.545, 0.778, 5.15], [4.416, 7.71, 5.879], [2.776, 3.269, 6.154], [6.233, 9.477, 10.143], [5.593, 3.934, 7.916], [2.401, 5.958, 5.596], [9.656, 5.201, 7.425], [9.346, 6.672, 6.814], [8.166, 9.285, 18.001], [8.824, 0.057, 5.878], [2.877, 5.117, 11.125], [1.939, 7.92, 10.916], [0.97, 8.35, 9.704], [1.202, 10.078, 5.971], [2.55, 5.073, 8.052], [4.798, 6.534, 8.196], [6.544, 5.411, 9.851], [4.053, 4.383, 10.225], [6.364, 1.635, 5.907], [6.678, 3.326, 11.01], [6.475, 1.238, 7.489], [8.19, 2.889, 10.742], [3.366, 1.736, 6.261], [7.773, 1.135, 8.473], [0.888, 9.844, 7.562], [7.16, 6.456, 10.953], [8.456, 7.984, 7.139], [6.737, 3.186, 5.662], [3.405, 5.407, 12.559], [7.374, 0.031, 9.593], [1.851, 8.677, 5.378], [4.916, 3.157, 19.166], [4.836, 1.526, 23.071], [2.992, 2.246, 17.501], [8.311, 2.904, 19.193], [1.373, 7.884, 19.322], [3.085, 0.378, 23.495], [3.076, 3.821, 19.792], [6.676, 0.079, 16.308], [3.083, 9.444, 21.967], [6.588, 9.442, 21.966], [1.307, 4.372, 17.656], [4.836, 2.779, 21.489], [3.2, 6.776, 18.988], [6.588, 8.069, 23.436], [10.086, 8.068, 23.447], [8.347, 8.031, 21.484], [9.946, 9.928, 16.378], [3.084, 5.63, 23.496], [4.74, 1.094, 19.071], [4.836, 0.055, 21.68], [10.083, 4.188, 21.972], [8.335, 5.307, 21.676], [6.587, 0.377, 23.494], [10.028, 2.203, 18.054], [10.064, 0.163, 18.271], [4.835, 6.777, 23.068], [3.015, 5.561, 17.214], [1.328, 8.031, 21.484], [8.338, 2.781, 21.487], [8.607, 6.851, 17.432], [6.561, 9.212, 19.91], [10.071, 6.711, 19.569], [1.335, 0.058, 21.678], [3.082, 4.19, 21.974], [4.834, 5.304, 21.681], [1.32, 2.923, 19.121], [6.612, 3.924, 19.914], [6.587, 2.819, 23.442], [4.868, 9.26, 17.952], [8.338, 0.058, 21.675], [6.471, 7.447, 16.205], [6.394, 4.974, 15.563], [1.334, 2.78, 21.492], [3.081, 8.07, 23.435], [6.586, 5.629, 23.494], [8.338, 1.525, 23.069], [6.586, 4.191, 21.971], [8.282, 7.868, 19.381], [4.837, 8.029, 21.484], [3.306, 4.345, 15.534], [3.093, 9.208, 19.863], [6.541, 0.206, 18.33], [4.915, 4.831, 17.811], [6.612, 2.297, 18.01], [6.501, 6.791, 18.963], [8.337, 6.777, 23.067], [1.11, 6.802, 17.471], [10.081, 2.817, 23.445], [8.44, 8.538, 16.079], [3.088, 0.168, 18.204], [1.332, 6.778, 23.068], [8.281, 0.907, 19.224], [10.082, 5.625, 23.496], [10.086, 9.439, 21.969], [10.085, 0.374, 23.496], [1.333, 5.305, 21.68], [4.836, 7.908, 19.43], [10.086, 4.061, 19.74], [1.415, 0.954, 19.129], [10.078, 5.445, 18.037], [3.085, 2.82, 23.447], [1.335, 1.524, 23.074], [1.139, 9.641, 13.814], [1.384, 8.582, 15.847], [4.99, 9.204, 15.695], [1.385, 9.328, 17.968], [9.93, 7.492, 15.157], [7.449, 0.314, 13.178], [3.508, 7.059, 15.912], [4.792, 2.006, 15.118], [7.831, 8.925, 14.198], [4.523, 8.455, 13.482], [3.088, -0.255, 16.228], [8.244, 4.425, 17.627], [3.184, 2.504, 15.622], [10.072, 9.232, 19.82], [6.806, 2.742, 15.801], [4.853, 6.036, 14.191], [6.782, 5.837, 17.164], [7.964, 2.012, 14.184], [9.598, 7.829, 13.058], [1.114, 7.328, 12.088], [1.91, 1.777, 14.418]]}, "notes_on_the_results": {"known_limit": "Where our DFT code holds a lanthanide's 4f shell in the core, it uses pslibrary's PAW files with an added f projector. That projector was set by agreement with VASP, so a repeat in VASP isn't wholly independent. "}, "run_times": ["melt and quench of 2 cells with the learned potential PET-MAD, 64 runs (165 atoms): 2,816 to 5,030 s each on 4 vCPUs (AMD EPYC, Intel Xeon).", "r²SCAN relaxation in our DFT code, 128 runs (165 atoms): 167 to 1,316 s each on 16 vCPUs (AMD EPYC, Intel Xeon).", "HSE06 single point in our DFT code, 4 runs (165 atoms): 504 to 948 s each on 16 vCPUs (AMD EPYC, Intel Xeon)."]}